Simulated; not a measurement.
{"formula": "BaCaRu2O8", "space_group": "R-3", "property": "band gap and magnetic moments under pressure", "method": {"name": "r²SCAN, from cells of slightly less and more volume with the shape and atoms relaxed, at 0 K", "program": "dft", "known_error": "In our tests of r²SCAN on nine mostly stiff crystals without moments, the gap's dE/d ln V was on average 1.0 eV from the measured one and its dE/dP 7 meV per GPa, though a soft crystal's error per GPa can be many times that, and those tests say nothing of a magnet's slopes."}, "notes": ["The remaining notes are on the crystal's structure and ground state.", "r²SCAN can choose the wrong magnetic order, or give one to a crystal that really has none."], "caution": "Some of these results are doubtful; see the notes after them.", "values": {"gap_slope_with_pressure_meV_per_GPa": -9.1, "gap_slope_with_log_volume_eV": 0.43, "least_direct_gap_slope_with_log_volume_eV": 0.43, "log_moment_slope_with_log_volume": 0.06, "hydrostatic_bulk_modulus_GPa": 46.8}, "structure": {"cell": {"a": 5.374, "c": 22.233}, "sites": [["Ba", "3a", 0, 0, 0], ["Ca", "3b", 0, 0, 0.5], ["Ru", "6c", 0, 0, 0.2464], ["O", "6c", 0, 0, 0.3262], ["O", "18f", 0.0028, 0.3574, 0.4387]], "relaxed_in": "r²SCAN", "starting_structure": "a calculated one from the Alexandria database"}, "ground_state": {"method": "r²SCAN", "program": "dft", "energy_above_hull_meV_per_atom": 86, "band_gap_eV": 1.24, "magnetic_order": "antiferromagnetic"}, "notes_on_the_results": {"notes": ["With 2% less and more volume (steps of 0.02 in ln V), and the shape and atoms relaxed, in the same magnetic order, the pressure changes by +0.99 and −0.88 GPa, which is a bulk modulus of 46.8 GPa. Each 1% of volume changes a by 0.22% and c by 0.55%.", "The r²SCAN gap changes by −9 meV when squeezed and by +8 meV when stretched, so dE/d ln V is 0.43 eV and dE/dP is −9.1 meV per GPa.", "The gap stays direct, so the least direct gap has nearly the same slope.", "The integral of the spin density's size, which is 0.35 μB per atom, changes by −0.13% when squeezed and by +0.13% when stretched, so d ln m/d ln V is 0.06.", "A slope of under 1 eV in the volume is within the method's error, so even its sign is unsure.", "The remaining notes are on the crystal's structure and ground state.", "Without a U, the gap in r²SCAN of a compound with moments on an open d shell can be several times too narrow.", "The ground state leaves out spin–orbit coupling, which is strong on Ru, and can change or remove the moments, and with them the order and any gap."]}, "run_times": {"this_property": ["r²SCAN relaxation in a fixed cell, 5 runs (24 atoms, 98 k-points, spin-polarised): from 14 s (2 steps) to 28 s (5 steps) on 16 vCPUs (AMD EPYC), summing to 97 s.", "r²SCAN single point with band energies, 3 runs (24 atoms, 98 k-points, bands at 25 k-points, spin-polarised): 11 to 21 s each on 16 vCPUs, summing to 47 s.", "Together these used 38 vCPU-minutes."]}}